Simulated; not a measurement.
{"formula": "Na2GeO3", "space_group": "Cmc2_1", "property": "large polarons", "method": {"name": "r²SCAN, by Fröhlich's model and Feynman's solution of it, from the band masses, the Born charges and the vibrations at Γ", "program": "dft", "known_error": "In our tests on six simple semiconductors and halides, the electrons' coupling lay within 20% of the value that follows from measurements in five (listed by Devreese, arXiv:cond-mat/0004497) and was half of it in CuCl (whose measured phonon we took from memory), and holes, edges of d or f bands and compounds of Pb, Bi or Po weren't tested."}, "notes": ["Masses are in electron masses, at the polar phonons' energy from each band edge, and α is the Fröhlich coupling. The model leaves out short-range forces, which can trap a carrier whatever its α.", "Here k is in the reciprocal vectors of the cell that is given.", "The remaining notes are on the crystal's structure and ground state.", "The gap in r²SCAN is typically 20 to 30% too narrow, by our tests."], "caution": "Some of these results are doubtful; see the notes after them.", "values": {"electron_frohlich_coupling": 2.14, "electron_polaron_binding_meV": 132, "electron_polaron_mass_m_e": 0.66, "hole_frohlich_coupling": null, "hole_polaron_binding_meV": null, "hole_polaron_mass_m_e": null, "mean_longitudinal_polar_phonon_meV": 60}, "structure": {"cell": {"a": 10.85, "b": 6.219, "c": 4.888}, "sites": [["Na", "8b", 0.1676, 0.161, 0], ["Ge", "4a", 0, 0.3358, 0.4626], ["O", "4a", 0, 0.3946, 0.0975], ["O", "8b", 0.1367, 0.2039, 0.5235]], "relaxed_in": "r²SCAN", "starting_structure": "a measured one from the Crystallography Open Database"}, "ground_state": {"method": "r²SCAN", "program": "dft", "energy_above_hull_meV_per_atom": 0, "magnetic_order": "none"}, "notes_on_the_results": {"notes": ["ε∞ is 2.57 and ε₀ is 5.70, and 1/ε∞ − 1/ε₀, as a mean over directions, is 0.210. The longitudinal polar modes that screen most lie between 35 and 105 meV.", "Electrons, at Γ: the conductivity mass is 0.44, and α uses ⟨√m⟩² = 0.44. Summed over the polar modes, α is 2.14, and with a mean phonon of 60 meV the length √(ħ/2mω) is 12.0 Å. The polaron is bound by 132 meV, and its mass is 0.66.", "Holes, at the zone-boundary point k = (0, 0, 0.5): the conductivity mass is 3.8, and α uses ⟨√m⟩² = 3.9, over 2 bands. Summed over the polar modes, α is 6.41, and with a mean phonon of 60 meV the length √(ħ/2mω) is 4.0 Å. The polaron is bound by 438 meV, and its mass is 48. The bands' mixing, which is left out, would make the polaron heavier. By direction and band, the masses run from about 2.4 to 9.6 or more, so one mass stands for them only roughly. The polaron's binding and mass are unsure, since so strongly coupled a carrier may well trap itself and hop, which a large polaron's model doesn't describe. None of these numbers for the holes counts as a value, since in r²SCAN another valley at a point near k = (1, 0.23, 0), or a flat stretch of the band, lies within 0.05 eV of their edge, and the model leaves that out."]}, "run_times": {"this_property": ["r²SCAN DFPT Γ-point phonons, permittivity and Born charges with their ground state (12 atoms, 75 k-points, further k-points of its own for the field's response): 25 s on 16 vCPUs (AMD EPYC).", "r²SCAN single point with band energies, 5 runs (12 atoms, 75 k-points): from 7 s (bands at 10 k-points) to 17 s (bands at 56 k-points) on 4 vCPUs (AMD EPYC), summing to 58 s.", "Together these used 11 vCPU-minutes."]}}